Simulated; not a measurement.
{"subject": "Diffusion of one Zn adatom on Re(0001)", "series": ["Adatoms on Re(0001), in which the adatom changes", "Zn adatoms on metals' close-packed faces, in which the substrate's metal changes"], "substrate": "The cell has Re₆₄ and one adatom, in 11.01 × 11.01 Å at 60°, and is 22.2 Å high. It was cut from the hcp crystal (a = 2.752 Å in r²SCAN+rVV10, and r²SCAN+rVV10's c/a of 1.618), with close-packed rows along x, and its lowest 32 atoms are held. The clean slab was relaxed in each semilocal method, also from one random shake, which found nothing lower by over 0.02 eV. No other reconstruction was tried, whatever the real face does.", "method": {"r²SCAN+rVV10": "Plane-wave PAW in the DFT code, with a cutoff of 450 eV (the middle of a smooth one), 3 × 3 k-points centred on Γ, Gaussian smearing of 0.15 eV extrapolated to zero, and a dipole correction. Sites and saddles were run without spin, unless a test of each found a lower magnetic state. Each site and saddle is converged to 0.03 eV/Å on DFT's own forces, and each saddle's DFT curvature along its path is negative or nearly zero, unless a doubt says otherwise. Forces had an SCF tolerance of 1e-6 eV an atom, which is looser than the default. Each energy had the default, and the program's search for lower electronic states.", "PBEsol": "Converged in the same way at its own lattice constant (-0.0%), with a cutoff of 420 eV. Its points began at r²SCAN+rVV10's, and it had no search of its own for other sites or paths.", "RPBE": "Converged in the same way at its own lattice constant (+1.2%), with a cutoff of 420 eV. Its points began at r²SCAN+rVV10's, and it had no search of its own for other sites or paths.", "search": "The learned potential PET-MAD-S v1.6.0 and then PET-OMat-S v1.0.0, corrected to this case's 14 r²SCAN+rVV10 points, proposed the structures. From 6 unlike places it found 2 sites and traced 2 paths between sites, and 4 exchanges with one surface atom, of which DFT followed the lowest if it came within about 0.6 eV of the hops. Every energy here is DFT's, but which sites a saddle joins, and the stability of each point in other directions, rest on that corrected potential. An exchange that DFT didn't follow can still end far below the adatom's lowest site.", "left_out": "The energies have no zero-point or thermal part, and no spin–orbit coupling. The cell is neutral, and the surface has no defects but those named."}, "known_errors": ["Against 87 measured barriers on flat faces, mostly of metals, r²SCAN+rVV10's median error is 26% (0.08 eV), more often too high than too low, which misses our mark of 20%. Between cases that share an adatom or a substrate and differ by over 0.1 eV, it has the right order in 169 of 186 pairs, with a mean error of 47% of the mean difference. The measurements have errors too, and those of different laboratories sometimes differ severalfold. On the 67 that all three have, the median errors are 25% in r²SCAN+rVV10, 26% in PBEsol and 19% in RPBE.", "Against 26 measured adsorption energies of metal atoms, nearly all on metals, r²SCAN+rVV10's median error is 26% (0.53 eV; always guessing the measured median gives 15%), and it binds too strongly in 21. That misses our mark of 10%.", "A harder search from other starts, begun on another potential, was made for 24 random cases of this sort. It changed none of 31 barriers by over 0.03 eV, and 2 more had a value in only one of the searches. Rearranged structures are only met by chance, and it met one over 0.1 eV below the usual search's lowest in 1 of those cases. In one its lowest site was 1.6 eV (20%) higher.", "In 15 random cases on flat metals, two more layers with a finer k-mesh and more vacuum changed barriers by a mean of 0.01 eV (2% of their mean size) and at most 0.03 eV, and adsorption energies by a mean of 0.04 eV (1% or less of their mean size) and at most 0.14 eV. In 1 case the larger cell gave no barrier. In one more the two cells' lowest sites were unlike structures, 2.8 eV apart.", "In 11 random cases on flat metals, a wider cell changed barriers by a mean of 0.01 eV (3% of their mean size) and at most 0.07 eV, and adsorption energies by a mean of 0.04 eV (1% of their mean size) and at most 0.11 eV. In one more the two cells' lowest sites were unlike structures, 1.1 eV apart."], "meanings": "An adsorption energy is from the clean slab and the free atom, and is negative where the atom binds. A barrier for hopping is the highest saddle on the lowest route that was found from the adatom's lowest site to a copy of it, less that site's energy. A structure counts as rearranged, and not as a site, if an atom of the slab has left its place, or if the adatom lies over 2 Å below where it would touch the slab from above (by covalent radii).", "energies_eV": {"barrier for hopping, in the easiest direction": {"r²SCAN+rVV10": 0.143, "PBEsol": 0.134, "RPBE": 0.109}, "adsorption energy": {"r²SCAN+rVV10": -2.024, "PBEsol": -1.89, "RPBE": -1.18}}, "agreement_between_methods": ["The barrier for hopping spans 0.034 eV among these 3 methods, or 26% of their mean size.", "The adsorption energy spans 0.844 eV among these 3 methods, or 50% of their mean size.", "They agree on the sign of each energy that more than one of them gives."], "rates_per_second": {"about": "At 25, 100, 250 and 400 °C, for crossing one copy of that saddle from the site that its barrier counts from, by transition-state theory with no tunnelling or recrossing. Every method takes r²SCAN+rVV10's prefactors, which treat the adatom alone, on a held slab, as a quantum harmonic oscillator. The prefactors haven't been checked against measurements, and an error of 0.1 eV in a barrier changes a rate 49-fold at 25 °C and 5.6-fold at 400 °C.", "hopping, in the easiest direction": {"prefactor": "2.1e12, 2.1e12, 2.1e12, 2.1e12 (from vibrations of 2.5, 2.5 and 5.3 THz at the site, and 2.9 and 5.3 THz across the saddle)", "note": "The barrier is under 3 kT from 250 °C in PBEsol and RPBE, and from 400 °C in r²SCAN+rVV10. The motion is then no longer by separate hops, and the rate is only a scale.", "r²SCAN+rVV10": "8.1e9, 2.5e10, 8.9e10, 1.8e11", "PBEsol": "1.2e10, 3.3e10, 1.1e11, 2.1e11", "RPBE": "3.1e10, 7.2e10, 1.9e11, 3.2e11", "fastest_over_slowest": "3.8, 2.9, 2.1, 1.8"}}, "routes_in_r²SCAN+rVV10": {"barrier for hopping, in the easiest direction": "Routes of this height span the whole plane. On the corrected potential one of them has 2 moves, of 1.6 and 1.6 Å, and advances by (2.8, 0.0) Å."}, "sites_and_saddles_in_r²SCAN+rVV10": {"lowest site": {"place": "an fcc hollow (above no atom of the second layer)", "nearest_neighbours_A": "3 Re at 2.61", "height_over_the_clean_slab's_outermost_atom_A": 2.06, "most_displaced_atom_of_the_slab": "Re, by 0.06 Å", "adatom's_Bader_charge_e": 0.15, "adatom's_Hirshfeld_moment_muB": 0.0, "change_in_the_work_function_eV": -0.38, "atoms_around_the_adatom_A": "Zn 0.00 0.00 0.00; Re 1.42 0.82 -2.03; Re -1.42 0.82 -2.03; Re 0.00 -1.64 -2.03; Re 0.00 3.17 -2.06; Re 2.74 -1.58 -2.06; Re -2.74 -1.58 -2.06"}, "saddle of the hop": {"energy_over_the_lowest_site_eV": 0.143, "place": "a bridge", "nearest_neighbours_A": "2 Re at 2.55", "height_over_the_clean_slab's_outermost_atom_A": 2.12, "most_displaced_atom_of_the_slab": "Re, by 0.06 Å", "adatom's_Bader_charge_e": 0.17, "adatom's_Hirshfeld_moment_muB": 0.0, "change_in_the_work_function_eV": -0.41, "adatom's_rough_share_of_the_motion_along_the_path": 0.99, "atoms_around_the_adatom_A": "Zn 0.00 0.00 0.00; Re -0.82 -1.18 -2.11; Re 0.61 1.30 -2.11; Re 1.95 -1.12 -2.09; Re -2.16 1.25 -2.09; Re 3.34 1.25 -2.11; Re 0.58 -3.52 -2.11"}, "other site 1": {"energy_over_the_lowest_site_eV": 0.085, "place": "an hcp hollow (above an atom of the second layer)", "nearest_neighbours_A": "3 Re at 2.62", "height_over_the_clean_slab's_outermost_atom_A": 2.09, "most_displaced_atom_of_the_slab": "Re, by 0.04 Å", "adatom's_Bader_charge_e": 0.16, "adatom's_Hirshfeld_moment_muB": 0.0, "change_in_the_work_function_eV": -0.4, "atoms_around_the_adatom_A": "Zn 0.00 0.00 0.00; Re -1.40 -0.81 -2.06; Re 0.00 1.62 -2.06; Re 1.40 -0.81 -2.06; Re -2.75 1.59 -2.08; Re 0.00 -3.17 -2.08; Re 2.75 1.59 -2.08; Re 0.00 0.00 -4.14"}}, "clean_surface": {"work_function_eV": {"r²SCAN+rVV10": 5.11, "PBEsol": 5.07, "RPBE": 4.8}, "top_layer's_d_band_centre_from_the_Fermi_level_eV": {"r²SCAN+rVV10": {"Re": -0.39}}}, "free_atom": {"moment_muB": {"r²SCAN+rVV10": 0.0, "PBEsol": 0.0, "RPBE": 0.0}}, "run_times": ["r²SCAN+rVV10 relaxation of a bulk metal in the DFT code (2 atoms): 15 s on 8 vCPUs (AMD EPYC).", "r²SCAN+rVV10 relaxation of a clean slab (64 atoms): 492 s on 16 vCPUs (AMD EPYC).", "search for sites and paths on the learned potential PET-MAD-S v1.6.0 (65 atoms): 167 s on 8 vCPUs (AMD EPYC).", "r²SCAN+rVV10 single points that steer the search in the DFT code, 2 runs (65 atoms): 16 to 19 s each on one H100.", "search for sites and paths on the learned potential PET-OMat-S v1.0.0, corrected to the DFT points so far, 2 runs (65 atoms): 107 to 246 s each on 8 vCPUs (AMD EPYC, Intel Xeon).", "r²SCAN+rVV10 points that settle a minimum, and its search for lower states, in the DFT code, 2 runs (65 atoms): 36 to 45 s each on one H100.", "r²SCAN+rVV10 points that settle a saddle, and its search for lower states, in the DFT code (65 atoms): 40 s on one H100.", "r²SCAN+rVV10 single point of a clean slab, with the search for lower states, in the DFT code (64 atoms): 367 s on 16 vCPUs (AMD EPYC).", "r²SCAN+rVV10 states of a free atom in the DFT code (1 atoms): 23 s on 8 vCPUs (AMD EPYC).", "r²SCAN+rVV10 single points for the adatom's vibrations in the DFT code, 2 runs (65 atoms): 21 to 30 s each on one H100.", "PBEsol relaxation of a bulk metal in the DFT code (2 atoms): 9 s on 8 vCPUs (AMD EPYC).", "PBEsol relaxation of a clean slab, 2 runs (64 atoms): 19 to 189 s each on 16 vCPUs (AMD EPYC).", "PBEsol single point of a clean slab, with the search for lower states, in the DFT code (64 atoms): 184 s on 16 vCPUs (AMD EPYC).", "PBEsol states of a free atom in the DFT code (1 atoms): 11 s on 8 vCPUs (AMD EPYC).", "PBEsol points that settle a minimum, and its search for lower states, in the DFT code, 2 runs (65 atoms): 26 s each on one H100.", "PBEsol points that settle a saddle, and its search for lower states, in the DFT code (65 atoms): 57 s on one H100.", "RPBE relaxation of a bulk metal in the DFT code (2 atoms): 8 s on 8 vCPUs (AMD EPYC).", "RPBE relaxation of a clean slab, 2 runs (64 atoms): 14 to 177 s each on 16 vCPUs (AMD EPYC).", "RPBE single point of a clean slab, with the search for lower states, in the DFT code (64 atoms): 188 s on 16 vCPUs (AMD EPYC).", "RPBE states of a free atom in the DFT code (1 atoms): 7 s on 8 vCPUs (AMD EPYC).", "RPBE points that settle a minimum, and its search for lower states, in the DFT code, 2 runs (65 atoms): 23 to 32 s each on one H100.", "RPBE points that settle a saddle, and its search for lower states, in the DFT code (65 atoms): 40 s on one H100."]}